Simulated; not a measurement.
{"formula": "MgAl2O4", "space_group": "Fd-3m", "property": "the elastic constants, and the bulk, shear and Young's moduli", "method": {"name": "small strains, starting from the crystal as relaxed in BEEF-vdW", "program": "VASP 6.6.1", "run_in": "BEEF-vdW", "as_run": ["VASP strained the relaxed crystal, in BEEF-vdW."], "in_general": "The cell is strained slightly along each independent direction, its atoms are relaxed, and the elastic constants are read from the stresses, in the ground state's own method and magnetic order. The moduli are Hill's means for a dense polycrystal at 0 K. They say how a perfect crystal gives at first, and nothing of when it yields or breaks. Our DFT code, VASP or ABINIT gives the forces and stresses, and our own scripts fit the constants to them. Outside our DFT code they also relax the atoms, and they correct VASP's stress for its cutoff."}, "notes": ["VASP strained the relaxed crystal, in BEEF-vdW."], "structure": {"origin_choice": 2, "cell": {"a": 8.182}, "sites": [["Mg", "8a", 0.125, 0.125, 0.125], ["Al", "16d", 0.5, 0.5, 0.5], ["O", "32e", 0.2637, 0.2637, 0.2637]], "relaxed_in": "BEEF-vdW", "starting_structure": "a measured one from the Crystallography Open Database"}, "values": {"bulk_modulus_in_GPa": 180, "shear_modulus_in_GPa": 99, "Young's_modulus_in_GPa": 251}, "notes_on_the_results": {"notes": ["Elastic constants in GPa (atoms relaxed under strains of about 1%): C₁₁ = 255, C₁₂ = 142, C₄₄ = 144.", "A polycrystal, by Hill's mean: bulk modulus 180 GPa, shear modulus 99.1 GPa, Young's modulus 251 GPa, Poisson's ratio 0.27."]}, "run_times": {"this_calculation": ["The learned potential PET-OMat, finite-difference Hessian to precondition DFT's relaxation, 2 runs (14 atoms): 13 to 14 s each on 4 vCPUs (Intel Xeon).", "VASP, BEEF-vdW relaxation in a fixed cell for the elastic constants, 2 runs (14 atoms, 5×5×5 k-mesh, 3 steps): 2.6 to 2.7 min each on 16 vCPUs (AMD EPYC).", "Together these used 87 vCPU-minutes."]}}